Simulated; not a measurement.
{"formula": "K2MgP2S6", "space_group": "P2_1/c", "property": "electric field gradients and quadrupole couplings", "method": {"name": "r²SCAN+rVV10", "program": "dft", "known_error": "In our tests on 74 crystals, 83 quadrupole couplings of various elements lay typically 10% from the measured ones, and within 25% four times in five, though small ones can be far off."}, "notes": ["The gradients are for atoms at rest. Vzz is the tensor's principal value of largest size. A coupling is the size of eQVzz/h, for the isotope's tabulated quadrupole moment Q (Stone, IAEA, INDC(NDS)-0833, 2021). A site's number counts its element's sites in the structure's order.", "The remaining notes are on the crystal's structure and ground state.", "The gap in r²SCAN+rVV10 is typically 20 to 30% too narrow, by our tests."], "values": {"sites": {"K": {"Vzz_1e21_V_per_m2": -1.16, "asymmetry": 0.26, "isotope": "39K", "quadrupole_coupling_size_MHz": 1.69, "highest_NQR_line_MHz": 0.855}, "Mg": {"Vzz_1e21_V_per_m2": 0.51, "asymmetry": 0.37, "Vzz_axis": "at 74° to its shortest bond (to S)", "isotope": "25Mg", "quadrupole_coupling_size_MHz": 2.44, "highest_NQR_line_MHz": 0.713}, "P": {"Vzz_1e21_V_per_m2": -0.94, "asymmetry": 0.38}, "S1": {"Vzz_1e21_V_per_m2": 18.1, "asymmetry": 0.24, "isotope": "33S", "quadrupole_coupling_size_MHz": 30.4, "highest_NQR_line_MHz": 15.3}, "S2": {"Vzz_1e21_V_per_m2": 17.9, "asymmetry": 0.23, "isotope": "33S", "quadrupole_coupling_size_MHz": 30.0, "highest_NQR_line_MHz": 15.2}, "S3": {"Vzz_1e21_V_per_m2": 18.4, "asymmetry": 0.18, "isotope": "33S", "quadrupole_coupling_size_MHz": 30.9, "highest_NQR_line_MHz": 15.5}}}, "structure": {"cell": {"a": 6.171, "b": 12.115, "c": 8.479, "beta": 122.6}, "sites": [["K", "4e", 0.3173, 0.188, 0.534], ["Mg", "2a", 0, 0, 0], ["P", "4e", 0.3476, 0.5348, 0.3625], ["S", "4e", 0.0702, 0.0823, 0.7458], ["S", "4e", 0.2099, 0.668, 0.4259], ["S", "4e", 0.4612, 0.064, 0.2654]], "relaxed_in": "r²SCAN+rVV10", "starting_structure": "a guess, made by putting other elements into another crystal's structure, and relaxing or resizing it with learned potentials"}, "ground_state": {"method": "r²SCAN+rVV10", "program": "dft", "energy_above_hull_meV_per_atom": 0, "magnetic_order": "none"}, "run_times": {"this_property": ["r²SCAN+rVV10 single point with electric field gradients (22 atoms, 90 k-points): 25 s on 16 vCPUs (Intel Xeon)."]}}